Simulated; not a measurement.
{"property": "core-level binding energies and their shifts (XPS)", "surface": "hydroxylated wurtzite ZnO(0001), with 5.6 bridging OH per nm²", "species": "What this step leaves on the surface.", "step": "First ligand exchange, on hydroxylated wurtzite ZnO(0001), with 5.6 bridging OH per nm²: SnI₄ binds at O–H and loses I as HI", "equation": "O–H* + SnI₄ → O–SnI₃* + HI", "notation": "A star marks what is bound to the surface.", "molecules": ["SnI₄, tin tetraiodide", "HI, hydrogen iodide"], "structure_from": "r²SCAN+rVV10 in our DFT code relaxed it, after a search with a learned potential. Nothing here shows that the step occurs, and the product may have lower forms.", "series": ["Core levels after a step on several surfaces: SnI₄ binds at X–H and loses I as HI, changing the surface", "Core levels after a step on hydroxylated wurtzite ZnO(0001), with 5.6 bridging OH per nm²: SnL₄ binds at O–H and loses L as HL, changing the ligand L"], "slab": "The slab was cut from the bulk crystal, with 4 bilayers, of which the lowest 2 are held. It has one OH for every two top Zn, at places that were sought with the learned potential PET-MAD and ranked in r²SCAN+rVV10. Its back has H on half of the O, which fills its bands. Here its cell has 54 O, 48 Zn, 11 H, Sn and 3 I in all, on 1.08 nm², which makes 0.92 of the added species per nm². The slab is undoped, so the field of the crystal's spontaneous polarisation isn't screened by carriers.", "definition": "A binding energy is the energy that takes one electron out of that atom's core shell, with the other electrons relaxed and the nuclei held, as in the main line of an X-ray photoelectron spectrum (XPS). It counts from the clean face's vacuum level, with the substrate's own lines held where they are on the clean face, as spectra are aligned in practice. A measured spectrum counts from the sample's Fermi level, and so lies several eV lower, so it's the distances between the lines here, the substrate's included, that compare with one. A shift is this line less the other, so that a positive one is a higher binding energy. Its initial-state part is the change in the depth of the shell's Kohn–Sham level without a hole, and its final-state part is the rest, which is negative where the hole is better screened. Satellites, multiplets and vibrations are left out.", "method": "Plane-wave PAW DFT in VASP 6.6.1, in r²SCAN, HSE06 and PBEsol, all on that one structure, with a cutoff of 450 eV, real-space projectors, Gaussian smearing of 0.05 eV, the Γ point, and the Coulomb kernel cut off across the vacuum. The PAW files are O, Zn, H, Sn_d and I. Each energy is the difference of two self-consistent total energies, with and without the hole (ΔSCF). The hole is spherical and has no spin, and the rest of the core is frozen. The runs have no spin. The electron leaves the slab. Our own classical correction turns the thin slab, with a hole in every cell, into a thick solid with one hole. It treats the hole as a charge in a layered dielectric (after Komsa and Pasquarello, Phys. Rev. Lett. 110, 095505, 2013), whose permittivity is the slab's own answer to a field in r²SCAN. With a hole the bands' fillings are held, with few or no empty bands, so VASP's warnings of too few bands and of their order are expected. The energy is minimised until a step gains under 3 meV, or for at most 16 steps (twice, if those still gain over 30), in PBEsol from the ground state's orbitals, and then in each other functional from the last one's. That aims at the state which grows out of the ground state, though where the hole pulls an empty level down, electrons can drift into it. Charges are Bader's, from critic2, and count the hole's own. They're only a rough guide to a shift, since a hole makes its atom's basin swell, and the border between two atoms of one element moves easily. So a species' gain of Bader electrons overstates what the hole draws from the slab, most of all where its atom is bonded to the surface. A bond here is a distance within about 0.4 Å of the sum of two covalent radii.", "scale": "The calculation gives only differences, so each functional is made to match one measured line of each element, which no shift depends on: Sn 3d5/2 at 484.9 eV from the Fermi level in white tin (as given by the X-Ray Data Booklet), with HSE06 made to match r²SCAN on SnMe4 gas instead; I 3d5/2 at 627.56 eV in HI gas (as given by Beach, 1985); O 1s at 539.9 eV in H2O gas (as given by Ozaki et al., 2016); Zn 2p3/2 at 1021.8 eV from the Fermi level in zinc (as given by the X-Ray Data Booklet), with HSE06 made to match r²SCAN on ZnMe2 gas instead. ", "known_errors": "Our lab check was on OH, water and small molecules on oxides, half of them on TiO₂. r²SCAN missed 14 measured shifts between two lines of one element in one sample by 0.30 eV on average, or 11% of their mean size (HSE06 by 0.31 eV and PBEsol by 0.29 eV), and by 1.1 at most, and had the right sign in 14 of the 14 of 0.2 eV or more. It missed 4 distances between lines of unlike elements by 0.34 eV on average, or 0.16% (HSE06 by 0.26 eV and PBEsol by 0.53 eV), and by 0.5 at most. That met our own marks. It had no case like this one, with such a species on this sort of substrate, so these values' errors may be larger. The scale of Sn and Zn is set in a metallic crystal, and carries over to other materials less well. On such scales r²SCAN's binding energies of gases were off from measurements by -0.1 to +0.1 eV for Sn, -1.2 to -0.3 eV for Ti, -1.1 to -0.3 eV for Cr, +0.3 to +0.4 eV for Fe and +0.2 to +0.9 eV for Co (at most 0.3%), and no other element was tested. A distance between such a line and another element's has that error too, and shifts between like compounds should be surer. On the molecules by which we chose the PAW files, r²SCAN's shifts differed on average from those of all-electron PySCF, whose whole core relaxes, by 0.03 eV for Sn (1%; 5 molecules; 0.17 eV in the final-state part alone), 0.05 eV for I (1%; 3 molecules; 0.32 eV in the final-state part alone), 0.03 eV for O (2%; 8 molecules; 0.05 eV in the final-state part alone) and 0.14 eV for Zn (6%; 3 molecules; 0.29 eV in the final-state part alone). In tests on a few insulators and semiconductors, a line moved by 0.03 eV on average and 0.16 at most with the holes twice as far apart, at the same coverage (21 holes, in PBEsol); by 0.03 eV on average and 0.10 at most with a thicker slab (9 holes, in PBEsol); by 0.01 eV on average and 0.08 at most with a finer k-mesh (15 holes, in PBEsol); by 0.03 eV on average and 0.13 at most with a cutoff of 600 eV and exact projectors (9 holes, in r²SCAN). Between our thin slabs of one compound, the distance of the substrate's own lines from each other varies by up to about 0.4 eV (0.7 in SrTiO₃). No shift of a surface species from a free molecule was checked against measurements, and such a one also has the error of the face's vacuum level. The lines are for this coverage, and include the field of the species in the other cells. In three PBEsol tests outside metals, a quarter of the coverage moved a line by 0.14 to 0.37 eV, or 14 to 27% of the species' change to the vacuum level. A line also depends on its structure: bonds 0.02 Å shorter moved one molecule's Hf 4f by 0.22 eV.", "not_calculated": "The lines of 1 further sort of atom in or beside the species.", "substrate": {"about": "Its own lines are of a hole on one atom near the clean slab's middle, which is only 5 Å under its outermost atoms, moved by their initial-state shifts to the mean of that element's atoms there.", "doubt": "This polar slab has a field of its own, which tilted the inner levels by about 0.14 eV a bilayer in a PBEsol test of one ending. That lowers the top's lines against the substrate's own by roughly 0.2 eV, which isn't taken out, and can be most of a shift.", "binding_energy_eV": {"Zn 2p3/2": {"r²SCAN": 1024.07, "HSE06": 1024.06, "PBEsol": 1024.09}, "O 1s": {"r²SCAN": 533.28, "HSE06": 533.11, "PBEsol": 533.52}}, "standard_deviation_of_those_atoms'_levels_in_r²SCAN_eV": {"Zn": 0.13, "O": 0.07}, "electronic_permittivity_in_the_slab's_middle_in_r²SCAN": 4.6, "change_of_the_vacuum_level_from_the_clean_face's_in_r²SCAN_eV": 1.48}, "lines": [{"line": "Sn 3d5/2", "atom": "Sn1", "which_is": "Sn in I3Sn, bonded to 3 I, and to 2 O of the surface", "atoms_like_it_with_itself": 1, "bond_lengths_ang": {"I": [2.69, 2.92, 3.05], "surface O": [1.9, 2.06]}, "height_over_the_clean_face's_outermost_heavy_atom_ang": 1.6, "rerun": "So r²SCAN and HSE06 were run again from r²SCAN's own ground state, which stops sooner, with less of that transfer, and those are the values here. Where a transfer is real, the first value may be the better one. PBEsol's correction for the images takes the new dipole too. At first r²SCAN gave 490.21 eV.", "doubt": "Its energy was slow to settle, probably as electrons drifted into a level that the hole pulls down. So every functional's value may include some or all of that transfer, and a measured line may be split, or lie higher. ", "binding_energy_eV": {"r²SCAN": 490.4, "HSE06": 490.57, "PBEsol": 490.13}, "shifts": [{"from": "free SnI4's Sn bonded to 4 I", "eV": {"r²SCAN": -3.48, "HSE06": -3.36, "PBEsol": -3.5}, "initial-state_part_in_r²SCAN_eV": -2.52, "final-state_part_in_r²SCAN_eV": -0.96}], "in_r²SCAN": {"bader_charge_without_and_with_the_hole_e": [1.83, 1.86], "species'_gain_of_bader_electrons_with_the_hole": 0.39, "correction_for_the_hole's_images_already_included_eV": 3.31}}, {"line": "I 3d5/2", "atom": "I2", "which_is": "I in I3Sn, bonded to Sn, and to Zn of the surface", "atoms_like_it_with_itself": 2, "bond_lengths_ang": {"Sn": [3.05], "surface Zn": [2.72]}, "height_over_the_clean_face's_outermost_heavy_atom_ang": 1.3, "binding_energy_eV": {"r²SCAN": 622.98, "HSE06": 623.0, "PBEsol": 622.99}, "shifts": [{"from": "free SnI4's I bonded to Sn", "eV": {"r²SCAN": -3.38, "HSE06": -3.38, "PBEsol": -3.36}, "initial-state_part_in_r²SCAN_eV": -2.22, "final-state_part_in_r²SCAN_eV": -1.16}], "in_r²SCAN": {"bader_charge_without_and_with_the_hole_e": [-0.52, 0.08], "species'_gain_of_bader_electrons_with_the_hole": 0.28, "range_of_the_like_atoms'_initial-state_shifts_from_this_one_eV": [0.0, 0.12], "correction_for_the_hole's_images_already_included_eV": 3.28}}, {"line": "I 3d5/2", "atom": "I3", "which_is": "I in I3Sn, bonded to Sn", "atoms_like_it_with_itself": 1, "bond_lengths_ang": {"Sn": [2.69]}, "height_over_the_clean_face's_outermost_heavy_atom_ang": 4.3, "doubt": "Its energy was slow to settle, probably as electrons drifted into a level that the hole pulls down. So every functional's value may include some or all of that transfer, and a measured line may be split, or lie higher. ", "binding_energy_eV": {"r²SCAN": 623.35, "HSE06": 623.55, "PBEsol": 623.34}, "shifts": [{"from": "free SnI4's I bonded to Sn", "eV": {"r²SCAN": -3.01, "HSE06": -2.83, "PBEsol": -3.02}, "initial-state_part_in_r²SCAN_eV": -1.72, "final-state_part_in_r²SCAN_eV": -1.29}], "in_r²SCAN": {"bader_charge_without_and_with_the_hole_e": [-0.34, 0.21], "species'_gain_of_bader_electrons_with_the_hole": 0.38, "correction_for_the_hole's_images_already_included_eV": 3.45}}, {"line": "O 1s", "atom": "O4", "which_is": "surface O bonded to H and Zn, and to Sn of the species", "atoms_like_it_with_itself": 1, "bond_lengths_ang": {"H": [0.97], "Zn": [2.09], "species Sn": [2.06]}, "height_over_the_clean_face's_outermost_heavy_atom_ang": 0.7, "binding_energy_eV": {"r²SCAN": 535.54, "HSE06": 535.54, "PBEsol": 535.48}, "shifts": [{"from": "the substrate's own line", "eV": {"r²SCAN": 2.27, "HSE06": 2.43, "PBEsol": 1.95}, "initial-state_part_in_r²SCAN_eV": 1.53, "final-state_part_in_r²SCAN_eV": 0.74}], "in_r²SCAN": {"bader_charge_without_and_with_the_hole_e": [-1.25, -0.86], "correction_for_the_hole's_images_already_included_eV": 3.24}}, {"line": "Zn 2p3/2", "atom": "Zn5", "which_is": "surface Zn bonded to 4 O, and to I of the species", "atoms_like_it_with_itself": 1, "bond_lengths_ang": {"O": [1.99, 1.99, 2.06, 2.21], "species I": [2.89]}, "height_over_the_clean_face's_outermost_heavy_atom_ang": -1.1, "binding_energy_eV": {"r²SCAN": 1024.48, "HSE06": 1024.52, "PBEsol": 1024.39}, "shifts": [{"from": "the substrate's own line", "eV": {"r²SCAN": 0.41, "HSE06": 0.46, "PBEsol": 0.3}, "initial-state_part_in_r²SCAN_eV": 0.36, "final-state_part_in_r²SCAN_eV": 0.05}], "in_r²SCAN": {"bader_charge_without_and_with_the_hole_e": [1.26, 1.8], "correction_for_the_hole's_images_already_included_eV": 3.11}}, {"line": "Zn 2p3/2", "atom": "Zn6", "which_is": "surface Zn bonded to 3 O, and to I of the species", "atoms_like_it_with_itself": 1, "bond_lengths_ang": {"O": [1.94, 1.94, 1.95], "species I": [2.72]}, "height_over_the_clean_face's_outermost_heavy_atom_ang": -1.4, "binding_energy_eV": {"r²SCAN": 1024.36, "HSE06": 1024.39, "PBEsol": 1024.31}, "shifts": [{"from": "the substrate's own line", "eV": {"r²SCAN": 0.29, "HSE06": 0.33, "PBEsol": 0.23}, "initial-state_part_in_r²SCAN_eV": 0.46, "final-state_part_in_r²SCAN_eV": -0.17}], "in_r²SCAN": {"bader_charge_without_and_with_the_hole_e": [1.19, 1.73], "correction_for_the_hole's_images_already_included_eV": 3.11}}, {"line": "O 1s", "atom": "O7", "which_is": "surface O bonded to Zn, and to Sn of the species", "atoms_like_it_with_itself": 1, "bond_lengths_ang": {"Zn": [1.93], "species Sn": [1.9]}, "height_over_the_clean_face's_outermost_heavy_atom_ang": 0.6, "binding_energy_eV": {"r²SCAN": 532.73, "HSE06": 532.68, "PBEsol": 532.88}, "shifts": [{"from": "the substrate's own line", "eV": {"r²SCAN": -0.55, "HSE06": -0.44, "PBEsol": -0.64}, "initial-state_part_in_r²SCAN_eV": -0.31, "final-state_part_in_r²SCAN_eV": -0.24}], "in_r²SCAN": {"bader_charge_without_and_with_the_hole_e": [-1.16, -0.75], "correction_for_the_hole's_images_already_included_eV": 3.24}}], "agreement_of_the_functionals": {"shifts_whose_sign_they_agree_on": 7, "shifts_whose_sign_they_disagree_on": 0, "their_mean_span": "0.18 eV, or 10% of the shifts' mean size"}, "clean_face's_top_atoms'_binding_energies_in_r²SCAN_eV": ["O bonded to H and 3 Zn, 0.0 Å deep: 534.63", "Zn bonded to 5 O, 1.1 Å deep: 1024.53", "Zn bonded to 4 O, 1.4 Å deep: 1024.38", "O bonded to 4 Zn, 1.7 Å deep: 533.29", "O bonded to 4 Zn, 2.1 Å deep: 533.06"], "structure": {"about": "In Å, with z along the outward normal. The atoms with lines are numbered, and the rest of the species and the slab's nearest atoms follow.", "cell_ang": [[11.174, 0.0, 0.0], [-5.587, 9.677, 0.0], [0.0, 0.0, 25.0]], "atoms": ["Sn1 0.00 0.00 0.00", "I2 -2.10 2.20 -0.30", "I3 -0.39 -0.11 2.66", "O4 -1.41 -1.16 -0.95", "Zn5 1.12 -2.91 -2.78", "Zn6 -1.72 2.04 -2.99", "O7 1.11 1.09 -1.08", "I 1.94 -2.17 -0.10", "H -2.27 -0.91 -0.58", "Zn 1.21 0.53 -2.93", "O -3.59 2.04 -3.50", "O -0.72 3.56 -3.66", "O -0.69 0.48 -3.56", "O 2.16 -4.48 -3.41", "O -0.66 -2.66 -3.62", "O 2.06 -1.19 -3.42", "Zn -1.66 -1.13 -3.03", "O 0.00 -4.47 -1.68", "H -0.03 -4.34 -0.73", "O 2.11 2.23 -3.46", "Zn -1.53 -4.33 -3.00", "Zn -3.54 2.07 -5.45", "Zn -4.63 3.63 -2.76", "Zn -0.73 0.48 -5.54", "Zn 2.10 -4.40 -5.40", "Zn 4.06 -4.47 -2.97", "O -1.69 2.06 -6.20", "Zn -0.74 3.67 -5.61", "O -3.55 -1.11 -3.43", "Zn 2.08 -1.16 -5.41", "Zn 1.09 3.83 -2.92", "O 1.19 -2.78 -6.11"]}, "run_times": ["the ground state of a slab in VASP, in PBEsol and then r²SCAN and then HSE06, with its answer to a field (117 atoms): 1,611 s on 16 vCPUs (AMD EPYC).", "a core hole of a slab in VASP, in PBEsol and then r²SCAN and then HSE06, 7 runs (117 atoms): 1,098 to 1,995 s each on 16 vCPUs (AMD EPYC, Intel Xeon).", "a core hole of a slab in VASP, in r²SCAN and then HSE06 (117 atoms): 2,077 s on 16 vCPUs (Intel Xeon)."]}